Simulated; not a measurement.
{"material": "amorphous Al₀.₆Hf₀.₄O₁.₇ on 4H-SiC", "family": "amorphous insulators on GaN and silicon carbide", "design": {"channel": "4H-SiC", "host": "Al", "guest": "Hf", "share": 0.4, "nitrogen": 0}, "what": "one periodic stack of amorphous Al₀.₆Hf₀.₄O₁.₇ and 4H-SiC(0001), with two interfaces", "formula": "Al24Hf16C120H24O80Si120", "method": "Quenched from the melt with the learned potential PET-MAD, and partly relaxed in r²SCAN with the channel's inner planes held. The barriers use this stack's line-up, HSE06 edges for the channel, and dielectric-dependent PBE0 edges for the vibrating glass. The channel is two mirrored halves, whose backs are capped with hydrogen and face each other across a gap.", "check_against_measurements": {"summary": "Barriers for holes were compared with 18 photoemission values from three groups, mostly of simple oxides on GaN. A change of insulator within one group's values was 0.63 eV off, against 1.03 eV for predicting no change, but among the metal oxides alone it was hardly better than predicting no change. Barriers for electrons failed the same check (1.6 eV off, no better than no change), and oxynitrides, the interface's own dipole and the other properties are unchecked.", "properties": {"barrier for holes": {"bar": "missed, with an error in a change of 0.63 eV, where 0.5 was allowed and predicting no change gives 1.03", "least_change_taken_as_resolved": "0.65 eV"}}, "failed": {"barrier for electrons": "an error in a change of 1.63 eV, against a bar of 0.50 and 1.60 for predicting no change"}}, "known_limit": "Against 12 measured cases on GaN and SiC, ten of this method's conduction edges were within about 0.8 eV, as often high as low. MgO's was about 3 eV too low, and that of an oxide of Al and Ti 1.5 eV too high. So a change in the barrier for electrons between insulators was no better than predicting none.", "caveats": ["By our own rule, a cell is partly crystallised if its cations' strongest Bragg peak is over half a perfect crystal's. Glassy ones have 0.15 to 0.4 of it, and some lie between.", "The hybrid's gaps of these glasses can miss those of real films by about 2 eV either way. Silica's is 9.9 eV against a measured 8.9 (Afanas'ev and Stesmans, 2000), and MgO's barriers on GaN are 2.3 eV for holes and 0.1 for electrons, against a measured 1.2 and 2.8 (Supardan and colleagues, 2019)."], "against_photoemission": "This very pair wasn't compared. In the check's Al₂Hf₂O₇ on 4H-SiC, the insulator's conduction edge over the channel's valence edge is 0.24 eV below one group's measured value, and the barrier for holes is 1.01 eV above one group's measured value. This design may miss by another amount.", "quench_ps": 13.8, "partly_crystallised": false, "strongest_bragg_peak_of_the_cations": 0.191, "barriers_ev": {"electrons": 0.964, "holes": 2.708}, "r2scan_gap_at_one_k_point_ev": 3.049, "largest_force_left_ev_angstrom": 0.068, "structure_from_learned_potential": {"lattice_angstrom": [[9.228, 5.328, 0.0], [-9.228, 5.328, 0.0], [0.0, 0.0, 44.792]], "sites_fractional": [["Si", 0.9998, 0.506, 0.6118], ["Si", 0.1726, 0.8388, 0.6148], ["Si", 0.0012, 0.0058, 0.6136], ["Si", 0.1714, 0.3374, 0.614], ["Si", 0.3318, 0.673, 0.6106], ["Si", 0.3349, 0.1741, 0.6109], ["Si", 0.5016, 0.5044, 0.6102], ["Si", 0.6657, 0.8373, 0.6125], ["Si", 0.5025, 0.0124, 0.6116], ["Si", 0.6718, 0.3406, 0.6113], ["Si", 0.8346, 0.6721, 0.6112], ["Si", 0.8335, 0.1691, 0.6125], ["C", 0.1665, 0.6721, 0.598], ["C", 0.3327, 0.0048, 0.5983], ["C", 0.1673, 0.1713, 0.598], ["C", 0.3338, 0.5051, 0.5977], ["C", 0.5001, 0.8409, 0.5983], ["C", 0.5034, 0.3384, 0.5976], ["C", 0.6677, 0.6718, 0.5974], ["C", 0.8334, 0.0023, 0.5987], ["C", 0.67, 0.1733, 0.5972], ["C", 0.8352, 0.5053, 0.597], ["C", 0.0051, 0.8393, 0.5997], ["C", 0.0031, 0.3377, 0.5997], ["Si", 0.1664, 0.6679, 0.5557], ["Si", 0.3324, 0.0001, 0.5559], ["Si", 0.1662, 0.1673, 0.5559], ["Si", 0.3328, 0.5005, 0.5556], ["Si", 0.5002, 0.8349, 0.5558], ["Si", 0.5007, 0.3341, 0.5553], ["Si", 0.6669, 0.6677, 0.5555], ["Si", 0.8332, 0.0001, 0.5562], ["Si", 0.6673, 0.1677, 0.5554], ["Si", 0.8336, 0.5006, 0.5553], ["Si", 0.0016, 0.8348, 0.5565], ["Si", 0.0008, 0.3339, 0.5565], ["C", 0.1667, 0.5, 0.5417], ["C", 0.3333, 0.8333, 0.5417], ["C", 0.1667, 1.0, 0.5417], ["C", 0.3333, 0.3333, 0.5417], ["C", 0.5, 0.6667, 0.5417], ["C", 0.5, 0.1667, 0.5417], ["C", 0.6667, 0.5, 0.5417], ["C", 0.8333, 0.8333, 0.5417], ["C", 0.6667, 1.0, 0.5417], ["C", 0.8333, 0.3333, 0.5417], ["C", 0.0, 0.6667, 0.5417], ["C", 0.0, 0.1667, 0.5417], ["Si", 0.1667, 0.5, 0.4994], ["Si", 0.3333, 0.8333, 0.4994], ["Si", 0.1667, 1.0, 0.4994], ["Si", 0.3333, 0.3333, 0.4994], ["Si", 0.5, 0.6667, 0.4994], ["Si", 0.5, 0.1667, 0.4994], ["Si", 0.6667, 0.5, 0.4994], ["Si", 0.8333, 0.8333, 0.4994], ["Si", 0.6667, 1.0, 0.4994], ["Si", 0.8333, 0.3333, 0.4994], ["Si", 0.0, 0.6667, 0.4994], ["Si", 0.0, 0.1667, 0.4994], ["C", 0.1667, 0.6667, 0.4853], ["C", 0.3333, 0.0, 0.4853], ["C", 0.1667, 0.1667, 0.4853], ["C", 0.3333, 0.5, 0.4853], ["C", 0.5, 0.8333, 0.4853], ["C", 0.5, 0.3333, 0.4853], ["C", 0.6667, 0.6667, 0.4853], ["C", 0.8333, 0.0, 0.4853], ["C", 0.6667, 0.1667, 0.4853], ["C", 0.8333, 0.5, 0.4853], ["C", 0.0, 0.8333, 0.4853], ["C", 0.0, 0.3333, 0.4853], ["Si", 0.1667, 0.6667, 0.4432], ["Si", 0.3333, 0.0, 0.4432], ["Si", 0.1667, 0.1667, 0.4432], ["Si", 0.3333, 0.5, 0.4432], ["Si", 0.5, 0.8333, 0.4432], ["Si", 0.5, 0.3333, 0.4432], ["Si", 0.6667, 0.6667, 0.4432], ["Si", 0.8333, 0.0, 0.4432], ["Si", 0.6667, 0.1667, 0.4432], ["Si", 0.8333, 0.5, 0.4432], ["Si", 0.0, 0.8333, 0.4432], ["Si", 0.0, 0.3333, 0.4432], ["C", 1.0, 0.5, 0.4292], ["C", 0.1667, 0.8333, 0.4292], ["C", 0.0, 0.0, 0.4292], ["C", 0.1667, 0.3333, 0.4292], ["C", 0.3333, 0.6667, 0.4292], ["C", 0.3333, 0.1667, 0.4292], ["C", 0.5, 0.5, 0.4292], ["C", 0.6667, 0.8333, 0.4292], ["C", 0.5, 1.0, 0.4292], ["C", 0.6667, 0.3333, 0.4292], ["C", 0.8333, 0.6667, 0.4292], ["C", 0.8333, 0.1667, 0.4292], ["Si", 1.0, 0.5, 0.387], ["Si", 0.1667, 0.8333, 0.387], ["Si", 0.0, 0.0, 0.387], ["Si", 0.1667, 0.3333, 0.387], ["Si", 0.3333, 0.6667, 0.387], ["Si", 0.3333, 0.1667, 0.387], ["Si", 0.5, 0.5, 0.387], ["Si", 0.6667, 0.8333, 0.387], ["Si", 0.5, 1.0, 0.387], ["Si", 0.6667, 0.3333, 0.387], ["Si", 0.8333, 0.6667, 0.387], ["Si", 0.8333, 0.1667, 0.387], ["C", 0.1667, 0.6667, 0.3729], ["C", 0.3333, 0.0, 0.3729], ["C", 0.1667, 0.1667, 0.3729], ["C", 0.3333, 0.5, 0.3729], ["C", 0.5, 0.8333, 0.3729], ["C", 0.5, 0.3333, 0.3729], ["C", 0.6667, 0.6667, 0.3729], ["C", 0.8333, 0.0, 0.3729], ["C", 0.6667, 0.1667, 0.3729], ["C", 0.8333, 0.5, 0.3729], ["C", 0.0, 0.8333, 0.3729], ["C", 0.0, 0.3333, 0.3729], ["H", 0.1667, 0.6667, 0.349], ["H", 0.3333, 0.0, 0.349], ["H", 0.1667, 0.1667, 0.349], ["H", 0.3333, 0.5, 0.349], ["H", 0.5, 0.8333, 0.349], ["H", 0.5, 0.3333, 0.349], ["H", 0.6667, 0.6667, 0.349], ["H", 0.8333, 0.0, 0.349], ["H", 0.6667, 0.1667, 0.349], ["H", 0.8333, 0.5, 0.349], ["H", 0.0, 0.8333, 0.349], ["H", 0.0, 0.3333, 0.349], ["Si", 0.997, 0.4982, 0.9997], ["Si", 0.1663, 0.8308, 0.9968], ["Si", 0.0093, 0.0074, 0.9989], ["Si", 0.1717, 0.3383, 0.0023], ["Si", 0.335, 0.6649, 0.9995], ["Si", 0.3359, 0.1692, 0.9998], ["Si", 0.5056, 0.5032, 0.0003], ["Si", 0.6712, 0.8327, 0.9987], ["Si", 0.5017, 0.0031, 0.0003], ["Si", 0.671, 0.3354, 0.0007], ["Si", 0.8361, 0.6674, 0.9998], ["Si", 0.8363, 0.1663, 0.0007], ["C", 0.1683, 0.666, 0.0127], ["C", 0.333, 0.9997, 0.0131], ["C", 0.1722, 0.1711, 0.0147], ["C", 0.3391, 0.5036, 0.0147], ["C", 0.5027, 0.8349, 0.0124], ["C", 0.503, 0.3351, 0.0139], ["C", 0.6702, 0.6684, 0.0141], ["C", 0.8368, 0.9989, 0.0134], ["C", 0.6685, 0.1675, 0.0144], ["C", 0.8339, 0.5014, 0.0148], ["C", 0.0032, 0.8357, 0.0125], ["C", 0.0022, 0.3343, 0.0144], ["Si", 0.1669, 0.6668, 0.0554], ["Si", 0.3327, 0.9995, 0.0557], ["Si", 0.1676, 0.167, 0.0565], ["Si", 0.3344, 0.5009, 0.0566], ["Si", 0.5005, 0.8337, 0.0557], ["Si", 0.5004, 0.3337, 0.0562], ["Si", 0.6675, 0.6672, 0.0562], ["Si", 0.8339, 0.9992, 0.0557], ["Si", 0.6668, 0.1668, 0.0564], ["Si", 0.8333, 0.5003, 0.0564], ["Si", 0.0008, 0.8338, 0.0553], ["Si", 0.0002, 0.3336, 0.0563], ["C", 0.1667, 0.5, 0.0701], ["C", 0.3333, 0.8333, 0.0701], ["C", 0.1667, 1.0, 0.0701], ["C", 0.3333, 0.3333, 0.0701], ["C", 0.5, 0.6667, 0.0701], ["C", 0.5, 0.1667, 0.0701], ["C", 0.6667, 0.5, 0.0701], ["C", 0.8333, 0.8333, 0.0701], ["C", 0.6667, 1.0, 0.0701], ["C", 0.8333, 0.3333, 0.0701], ["C", 0.0, 0.6667, 0.0701], ["C", 0.0, 0.1667, 0.0701], ["Si", 0.1667, 0.5, 0.1124], ["Si", 0.3333, 0.8333, 0.1124], ["Si", 0.1667, 1.0, 0.1124], ["Si", 0.3333, 0.3333, 0.1124], ["Si", 0.5, 0.6667, 0.1124], ["Si", 0.5, 0.1667, 0.1124], ["Si", 0.6667, 0.5, 0.1124], ["Si", 0.8333, 0.8333, 0.1124], ["Si", 0.6667, 1.0, 0.1124], ["Si", 0.8333, 0.3333, 0.1124], ["Si", 0.0, 0.6667, 0.1124], ["Si", 0.0, 0.1667, 0.1124], ["C", 0.1667, 0.6667, 0.1265], ["C", 0.3333, 0.0, 0.1265], ["C", 0.1667, 0.1667, 0.1265], ["C", 0.3333, 0.5, 0.1265], ["C", 0.5, 0.8333, 0.1265], ["C", 0.5, 0.3333, 0.1265], ["C", 0.6667, 0.6667, 0.1265], ["C", 0.8333, 0.0, 0.1265], ["C", 0.6667, 0.1667, 0.1265], ["C", 0.8333, 0.5, 0.1265], ["C", 0.0, 0.8333, 0.1265], ["C", 0.0, 0.3333, 0.1265], ["Si", 0.1667, 0.6667, 0.1686], ["Si", 0.3333, 0.0, 0.1686], ["Si", 0.1667, 0.1667, 0.1686], ["Si", 0.3333, 0.5, 0.1686], ["Si", 0.5, 0.8333, 0.1686], ["Si", 0.5, 0.3333, 0.1686], ["Si", 0.6667, 0.6667, 0.1686], ["Si", 0.8333, 0.0, 0.1686], ["Si", 0.6667, 0.1667, 0.1686], ["Si", 0.8333, 0.5, 0.1686], ["Si", 0.0, 0.8333, 0.1686], ["Si", 0.0, 0.3333, 0.1686], ["C", 1.0, 0.5, 0.1826], ["C", 0.1667, 0.8333, 0.1826], ["C", 0.0, 0.0, 0.1826], ["C", 0.1667, 0.3333, 0.1826], ["C", 0.3333, 0.6667, 0.1826], ["C", 0.3333, 0.1667, 0.1826], ["C", 0.5, 0.5, 0.1826], ["C", 0.6667, 0.8333, 0.1826], ["C", 0.5, 1.0, 0.1826], ["C", 0.6667, 0.3333, 0.1826], ["C", 0.8333, 0.6667, 0.1826], ["C", 0.8333, 0.1667, 0.1826], ["Si", 1.0, 0.5, 0.2248], ["Si", 0.1667, 0.8333, 0.2248], ["Si", 0.0, 0.0, 0.2248], ["Si", 0.1667, 0.3333, 0.2248], ["Si", 0.3333, 0.6667, 0.2248], ["Si", 0.3333, 0.1667, 0.2248], ["Si", 0.5, 0.5, 0.2248], ["Si", 0.6667, 0.8333, 0.2248], ["Si", 0.5, 1.0, 0.2248], ["Si", 0.6667, 0.3333, 0.2248], ["Si", 0.8333, 0.6667, 0.2248], ["Si", 0.8333, 0.1667, 0.2248], ["C", 0.1667, 0.6667, 0.2389], ["C", 0.3333, 0.0, 0.2389], ["C", 0.1667, 0.1667, 0.2389], ["C", 0.3333, 0.5, 0.2389], ["C", 0.5, 0.8333, 0.2389], ["C", 0.5, 0.3333, 0.2389], ["C", 0.6667, 0.6667, 0.2389], ["C", 0.8333, 0.0, 0.2389], ["C", 0.6667, 0.1667, 0.2389], ["C", 0.8333, 0.5, 0.2389], ["C", 0.0, 0.8333, 0.2389], ["C", 0.0, 0.3333, 0.2389], ["H", 0.1667, 0.6667, 0.2628], ["H", 0.3333, 0.0, 0.2628], ["H", 0.1667, 0.1667, 0.2628], ["H", 0.3333, 0.5, 0.2628], ["H", 0.5, 0.8333, 0.2628], ["H", 0.5, 0.3333, 0.2628], ["H", 0.6667, 0.6667, 0.2628], ["H", 0.8333, 0.0, 0.2628], ["H", 0.6667, 0.1667, 0.2628], ["H", 0.8333, 0.5, 0.2628], ["H", 0.0, 0.8333, 0.2628], ["H", 0.0, 0.3333, 0.2628], ["O", 0.1993, 0.8362, 0.6524], ["Hf", 0.897, 0.3702, 0.7836], ["O", 0.26, 0.7331, 0.8267], ["O", 0.7756, 0.792, 0.9068], ["O", 0.4856, 0.2896, 0.6973], ["O", 0.5269, 0.0011, 0.8516], ["O", 0.4949, 0.6561, 0.9165], ["O", 0.0017, 0.5284, 0.6484], ["O", 0.5334, 0.0421, 0.7617], ["O", 0.8584, 0.2243, 0.8628], ["O", 0.9243, 0.7777, 0.7537], ["O", 0.964, 0.5643, 0.848], ["O", 0.5554, 0.8569, 0.7989], ["Al", 0.6897, 0.6703, 0.9395], ["O", 0.7823, 0.4386, 0.7505], ["Hf", 0.6219, 0.6898, 0.8726], ["O", 0.1642, 0.5267, 0.6956], ["O", 0.6404, 0.8175, 0.6487], ["Al", 0.9042, 0.0905, 0.7372], ["O", 0.5729, 0.1014, 0.6978], ["O", 0.085, 0.894, 0.9035], ["Hf", 0.4878, 0.8367, 0.9331], ["O", 0.1999, 0.1379, 0.6964], ["O", 0.5099, 0.0495, 0.6476], ["Al", 0.3488, 0.9271, 0.7527], ["Hf", 0.3141, 0.5775, 0.7319], ["Al", 0.6798, 0.0234, 0.7779], ["O", 0.7986, 0.9366, 0.8577], ["O", 0.8284, 0.664, 0.6471], ["O", 0.0076, 0.5974, 0.9117], ["O", 0.0457, 0.4624, 0.746], ["Al", 0.1371, 0.1975, 0.9413], ["Al", 0.1852, 0.1824, 0.8265], ["O", 0.0543, 0.3938, 0.8108], ["Al", 0.0829, 0.7091, 0.8218], ["O", 0.2972, 0.3751, 0.7288], ["O", 0.6465, 0.6207, 0.776], ["Hf", 0.7465, 0.7629, 0.7328], ["O", 0.7279, 0.629, 0.8479], ["Al", 0.0136, 0.0791, 0.685], ["O", 0.3494, 0.1766, 0.9627], ["Hf", 0.6499, 0.1523, 0.8787], ["O", 0.8356, 0.1616, 0.9651], ["Al", 0.8344, 0.1567, 0.9278], ["O", 0.7353, 0.417, 0.8054], ["O", 0.4287, 0.5785, 0.6948], ["Hf", 0.252, 0.5226, 0.8235], ["Al", 0.1427, 0.7855, 0.9222], ["O", 0.1809, 0.8755, 0.7702], ["Hf", 0.0339, 0.9464, 0.7861], ["O", 0.157, 0.1551, 0.8666], ["Al", 0.358, 0.5015, 0.942], ["O", 0.663, 0.8144, 0.9618], ["O", 0.0411, 0.0407, 0.9635], ["Al", 0.6949, 0.1956, 0.6675], ["O", 0.5063, 0.3052, 0.7593], ["O", 0.2705, 0.3411, 0.9171], ["O", 0.3228, 0.8206, 0.9132], ["O", 0.787, 0.9465, 0.7637], ["Al", 0.1526, 0.6547, 0.6702], ["O", 0.9691, 0.4877, 0.9645], ["O", 0.6877, 0.3582, 0.8664], ["O", 0.9998, 0.0138, 0.6494], ["Hf", 0.2836, 0.1963, 0.7457], ["Al", 0.4535, 0.8395, 0.8324], ["O", 0.342, 0.05, 0.7272], ["Al", 0.6586, 0.462, 0.7746], ["O", 0.3288, 0.6735, 0.6482], ["O", 0.8028, 0.1911, 0.7502], ["O", 0.1922, 0.3366, 0.6504], ["O", 0.3452, 0.5711, 0.782], ["O", 0.6605, 0.0238, 0.9124], ["Al", 0.4869, 0.6672, 0.6615], ["O", 0.8228, 0.6531, 0.963], ["O", 0.3468, 0.6543, 0.9621], ["Hf", 0.8194, 0.5382, 0.6794], ["O", 0.0389, 0.8448, 0.8228], ["Al", 0.2764, 0.3516, 0.8765], ["O", 0.6888, 0.3471, 0.6484], ["O", 0.3454, 0.1906, 0.6475], ["O", 0.8377, 0.3187, 0.9141], ["O", 0.4651, 0.6898, 0.8467], ["Hf", 0.3449, 0.3587, 0.6812], ["Al", 0.8449, 0.4901, 0.9385], ["Hf", 0.9876, 0.445, 0.8808], ["O", 0.1618, 0.8216, 0.961], ["O", 0.0178, 0.658, 0.6996], ["Al", 0.7749, 0.5006, 0.8403], ["O", 0.7018, 0.5145, 0.919], ["Al", 0.5334, 0.6984, 0.78], ["O", 0.0672, 0.1036, 0.7522], ["Hf", 0.0494, 0.6779, 0.747], ["O", 0.2988, 0.3685, 0.8333], ["O", 0.7795, 0.152, 0.8061], ["Hf", 0.3777, 0.0816, 0.6809], ["Hf", 0.9649, 0.9665, 0.8884], ["O", 0.0103, 0.6011, 0.789], ["O", 0.1915, 0.3527, 0.9654], ["O", 0.5103, 0.5156, 0.9629], ["Al", 0.9933, 0.3808, 0.7091], ["O", 0.0009, 0.0887, 0.8154], ["O", 0.9871, 0.2137, 0.7054], ["Hf", 0.6248, 0.2324, 0.7336], ["O", 0.4779, 0.4535, 0.8787], ["O", 0.5209, 0.2057, 0.9085], ["Al", 0.5823, 0.3858, 0.8941], ["O", 0.5012, 0.0135, 0.9624], ["O", 0.8197, 0.1658, 0.6487], ["Al", 0.5028, 0.1768, 0.9474], ["O", 0.492, 0.5091, 0.6472], ["O", 0.9803, 0.1309, 0.9153], ["O", 0.8675, 0.9462, 0.7087], ["O", 0.7208, 0.6044, 0.7067], ["O", 0.2424, 0.133, 0.7929], ["O", 0.6651, 0.326, 0.9634], ["O", 0.813, 0.3428, 0.6969], ["Al", 0.8599, 0.0985, 0.8349], ["O", 0.5337, 0.73, 0.7409], ["O", 0.2743, 0.7511, 0.7372], ["O", 0.1758, 0.4568, 0.8716]]}, "structure_after_r2scan": {"lattice_angstrom": [[9.228, 5.328, 0.0], [-9.228, 5.328, 0.0], [0.0, 0.0, 44.792]], "sites_fractional": [["Si", 0.9975, 0.5018, 0.6115], ["Si", 0.1708, 0.8349, 0.6146], ["Si", 0.9983, 0.0014, 0.6135], ["Si", 0.1695, 0.3333, 0.6138], ["Si", 0.3299, 0.6689, 0.6108], ["Si", 0.3327, 0.1696, 0.6108], ["Si", 0.5, 0.5, 0.6102], ["Si", 0.6628, 0.8324, 0.6127], ["Si", 0.5007, 0.0081, 0.6109], ["Si", 0.6696, 0.3362, 0.6109], ["Si", 0.8325, 0.6679, 0.6112], ["Si", 0.8313, 0.165, 0.6124], ["C", 0.1649, 0.6684, 0.5981], ["C", 0.3308, 0.0011, 0.5982], ["C", 0.1653, 0.1673, 0.5981], ["C", 0.3327, 0.502, 0.5979], ["C", 0.498, 0.8372, 0.5983], ["C", 0.5012, 0.3344, 0.5976], ["C", 0.6662, 0.6681, 0.5975], ["C", 0.8311, 0.9985, 0.5987], ["C", 0.6685, 0.1699, 0.5969], ["C", 0.8333, 0.5018, 0.5969], ["C", 0.0031, 0.8356, 0.5998], ["C", 0.0012, 0.3342, 0.5997], ["Si", 0.1662, 0.6674, 0.5557], ["Si", 0.3319, 0.9995, 0.5558], ["Si", 0.1659, 0.1666, 0.556], ["Si", 0.3327, 0.5, 0.5557], ["Si", 0.4999, 0.8342, 0.5558], ["Si", 0.5005, 0.3335, 0.5554], ["Si", 0.6667, 0.6671, 0.5555], ["Si", 0.8327, 0.9993, 0.5562], ["Si", 0.6672, 0.1672, 0.5553], ["Si", 0.8332, 0.5, 0.5553], ["Si", 0.0014, 0.834, 0.5566], ["Si", 0.0005, 0.3332, 0.5565], ["C", 0.1667, 0.5, 0.5417], ["C", 0.3333, 0.8333, 0.5417], ["C", 0.1667, 1.0, 0.5417], ["C", 0.3333, 0.3333, 0.5417], ["C", 0.5, 0.6667, 0.5417], ["C", 0.5, 0.1667, 0.5417], ["C", 0.6667, 0.5, 0.5417], ["C", 0.8333, 0.8333, 0.5417], ["C", 0.6667, 1.0, 0.5417], ["C", 0.8333, 0.3333, 0.5417], ["C", 0.0, 0.6667, 0.5417], ["C", 0.0, 0.1667, 0.5417], ["Si", 0.1667, 0.5, 0.4994], ["Si", 0.3333, 0.8333, 0.4994], ["Si", 0.1667, 1.0, 0.4994], ["Si", 0.3333, 0.3333, 0.4994], ["Si", 0.5, 0.6667, 0.4994], ["Si", 0.5, 0.1667, 0.4994], ["Si", 0.6667, 0.5, 0.4994], ["Si", 0.8333, 0.8333, 0.4994], ["Si", 0.6667, 1.0, 0.4994], ["Si", 0.8333, 0.3333, 0.4994], ["Si", 0.0, 0.6667, 0.4994], ["Si", 0.0, 0.1667, 0.4994], ["C", 0.1667, 0.6667, 0.4853], ["C", 0.3333, 0.0, 0.4853], ["C", 0.1667, 0.1667, 0.4853], ["C", 0.3333, 0.5, 0.4853], ["C", 0.5, 0.8333, 0.4853], ["C", 0.5, 0.3333, 0.4853], ["C", 0.6667, 0.6667, 0.4853], ["C", 0.8333, 0.0, 0.4853], ["C", 0.6667, 0.1667, 0.4853], ["C", 0.8333, 0.5, 0.4853], ["C", 0.0, 0.8333, 0.4853], ["C", 0.0, 0.3333, 0.4853], ["Si", 0.1667, 0.6667, 0.4432], ["Si", 0.3333, 0.0, 0.4432], ["Si", 0.1667, 0.1667, 0.4432], ["Si", 0.3333, 0.5, 0.4432], ["Si", 0.5, 0.8333, 0.4432], ["Si", 0.5, 0.3333, 0.4432], ["Si", 0.6667, 0.6667, 0.4432], ["Si", 0.8333, 0.0, 0.4432], ["Si", 0.6667, 0.1667, 0.4432], ["Si", 0.8333, 0.5, 0.4432], ["Si", 0.0, 0.8333, 0.4432], ["Si", 0.0, 0.3333, 0.4432], ["C", 1.0, 0.5, 0.4292], ["C", 0.1667, 0.8333, 0.4292], ["C", 0.0, 0.0, 0.4292], ["C", 0.1667, 0.3333, 0.4292], ["C", 0.3333, 0.6667, 0.4292], ["C", 0.3333, 0.1667, 0.4292], ["C", 0.5, 0.5, 0.4292], ["C", 0.6667, 0.8333, 0.4292], ["C", 0.5, 1.0, 0.4292], ["C", 0.6667, 0.3333, 0.4292], ["C", 0.8333, 0.6667, 0.4292], ["C", 0.8333, 0.1667, 0.4292], ["Si", 1.0, 0.5, 0.387], ["Si", 0.1667, 0.8333, 0.387], ["Si", 0.0, 0.0, 0.387], ["Si", 0.1667, 0.3333, 0.387], ["Si", 0.3333, 0.6667, 0.387], ["Si", 0.3333, 0.1667, 0.387], ["Si", 0.5, 0.5, 0.387], ["Si", 0.6667, 0.8333, 0.387], ["Si", 0.5, 1.0, 0.387], ["Si", 0.6667, 0.3333, 0.387], ["Si", 0.8333, 0.6667, 0.387], ["Si", 0.8333, 0.1667, 0.387], ["C", 0.1667, 0.6667, 0.3729], ["C", 0.3333, 0.0, 0.3729], ["C", 0.1667, 0.1667, 0.3729], ["C", 0.3333, 0.5, 0.3729], ["C", 0.5, 0.8333, 0.3729], ["C", 0.5, 0.3333, 0.3729], ["C", 0.6667, 0.6667, 0.3729], ["C", 0.8333, 0.0, 0.3729], ["C", 0.6667, 0.1667, 0.3729], ["C", 0.8333, 0.5, 0.3729], ["C", 0.0, 0.8333, 0.3729], ["C", 0.0, 0.3333, 0.3729], ["H", 0.1667, 0.6667, 0.349], ["H", 0.3333, 0.0, 0.349], ["H", 0.1667, 0.1667, 0.349], ["H", 0.3333, 0.5, 0.349], ["H", 0.5, 0.8333, 0.349], ["H", 0.5, 0.3333, 0.349], ["H", 0.6667, 0.6667, 0.349], ["H", 0.8333, 0.0, 0.349], ["H", 0.6667, 0.1667, 0.349], ["H", 0.8333, 0.5, 0.349], ["H", 0.0, 0.8333, 0.349], ["H", 0.0, 0.3333, 0.349], ["Si", 0.9938, 0.4947, 0.9995], ["Si", 0.163, 0.8273, 0.997], ["Si", 0.0062, 0.0039, 0.9989], ["Si", 0.1681, 0.3344, 0.0024], ["Si", 0.3311, 0.6609, 0.9998], ["Si", 0.3337, 0.1656, 0.0], ["Si", 0.502, 0.4991, 0.0004], ["Si", 0.6678, 0.8288, 0.9986], ["Si", 0.4986, 0.9986, 0.0005], ["Si", 0.6681, 0.3317, 0.0008], ["Si", 0.8328, 0.6634, 0.9997], ["Si", 0.8334, 0.1629, 0.0006], ["C", 0.1651, 0.6627, 0.0127], ["C", 0.3303, 0.996, 0.0131], ["C", 0.1698, 0.168, 0.0147], ["C", 0.3359, 0.4998, 0.0147], ["C", 0.4999, 0.8312, 0.0124], ["C", 0.5009, 0.3323, 0.0139], ["C", 0.6673, 0.665, 0.014], ["C", 0.834, 0.9959, 0.0132], ["C", 0.6661, 0.164, 0.0142], ["C", 0.8315, 0.4984, 0.0147], ["C", 0.0002, 0.8324, 0.0124], ["C", 0.9993, 0.3313, 0.0143], ["Si", 0.1663, 0.666, 0.0554], ["Si", 0.3321, 0.9988, 0.0557], ["Si", 0.1673, 0.1666, 0.0564], ["Si", 0.334, 0.5002, 0.0566], ["Si", 0.5, 0.8331, 0.0557], ["Si", 0.5002, 0.3334, 0.0562], ["Si", 0.6671, 0.6665, 0.0561], ["Si", 0.8334, 0.9986, 0.0557], ["Si", 0.6664, 0.1662, 0.0563], ["Si", 0.8328, 0.4998, 0.0564], ["Si", 0.0001, 0.8332, 0.0553], ["Si", 0.9997, 0.333, 0.0563], ["C", 0.1667, 0.5, 0.0701], ["C", 0.3333, 0.8333, 0.0701], ["C", 0.1667, 1.0, 0.0701], ["C", 0.3333, 0.3333, 0.0701], ["C", 0.5, 0.6667, 0.0701], ["C", 0.5, 0.1667, 0.0701], ["C", 0.6667, 0.5, 0.0701], ["C", 0.8333, 0.8333, 0.0701], ["C", 0.6667, 1.0, 0.0701], ["C", 0.8333, 0.3333, 0.0701], ["C", 0.0, 0.6667, 0.0701], ["C", 0.0, 0.1667, 0.0701], ["Si", 0.1667, 0.5, 0.1124], ["Si", 0.3333, 0.8333, 0.1124], ["Si", 0.1667, 1.0, 0.1124], ["Si", 0.3333, 0.3333, 0.1124], ["Si", 0.5, 0.6667, 0.1124], ["Si", 0.5, 0.1667, 0.1124], ["Si", 0.6667, 0.5, 0.1124], ["Si", 0.8333, 0.8333, 0.1124], ["Si", 0.6667, 1.0, 0.1124], ["Si", 0.8333, 0.3333, 0.1124], ["Si", 0.0, 0.6667, 0.1124], ["Si", 0.0, 0.1667, 0.1124], ["C", 0.1667, 0.6667, 0.1265], ["C", 0.3333, 0.0, 0.1265], ["C", 0.1667, 0.1667, 0.1265], ["C", 0.3333, 0.5, 0.1265], ["C", 0.5, 0.8333, 0.1265], ["C", 0.5, 0.3333, 0.1265], ["C", 0.6667, 0.6667, 0.1265], ["C", 0.8333, 0.0, 0.1265], ["C", 0.6667, 0.1667, 0.1265], ["C", 0.8333, 0.5, 0.1265], ["C", 0.0, 0.8333, 0.1265], ["C", 0.0, 0.3333, 0.1265], ["Si", 0.1667, 0.6667, 0.1686], ["Si", 0.3333, 0.0, 0.1686], ["Si", 0.1667, 0.1667, 0.1686], ["Si", 0.3333, 0.5, 0.1686], ["Si", 0.5, 0.8333, 0.1686], ["Si", 0.5, 0.3333, 0.1686], ["Si", 0.6667, 0.6667, 0.1686], ["Si", 0.8333, 0.0, 0.1686], ["Si", 0.6667, 0.1667, 0.1686], ["Si", 0.8333, 0.5, 0.1686], ["Si", 0.0, 0.8333, 0.1686], ["Si", 0.0, 0.3333, 0.1686], ["C", 1.0, 0.5, 0.1826], ["C", 0.1667, 0.8333, 0.1826], ["C", 0.0, 0.0, 0.1826], ["C", 0.1667, 0.3333, 0.1826], ["C", 0.3333, 0.6667, 0.1826], ["C", 0.3333, 0.1667, 0.1826], ["C", 0.5, 0.5, 0.1826], ["C", 0.6667, 0.8333, 0.1826], ["C", 0.5, 1.0, 0.1826], ["C", 0.6667, 0.3333, 0.1826], ["C", 0.8333, 0.6667, 0.1826], ["C", 0.8333, 0.1667, 0.1826], ["Si", 1.0, 0.5, 0.2248], ["Si", 0.1667, 0.8333, 0.2248], ["Si", 0.0, 0.0, 0.2248], ["Si", 0.1667, 0.3333, 0.2248], ["Si", 0.3333, 0.6667, 0.2248], ["Si", 0.3333, 0.1667, 0.2248], ["Si", 0.5, 0.5, 0.2248], ["Si", 0.6667, 0.8333, 0.2248], ["Si", 0.5, 1.0, 0.2248], ["Si", 0.6667, 0.3333, 0.2248], ["Si", 0.8333, 0.6667, 0.2248], ["Si", 0.8333, 0.1667, 0.2248], ["C", 0.1667, 0.6667, 0.2389], ["C", 0.3333, 0.0, 0.2389], ["C", 0.1667, 0.1667, 0.2389], ["C", 0.3333, 0.5, 0.2389], ["C", 0.5, 0.8333, 0.2389], ["C", 0.5, 0.3333, 0.2389], ["C", 0.6667, 0.6667, 0.2389], ["C", 0.8333, 0.0, 0.2389], ["C", 0.6667, 0.1667, 0.2389], ["C", 0.8333, 0.5, 0.2389], ["C", 0.0, 0.8333, 0.2389], ["C", 0.0, 0.3333, 0.2389], ["H", 0.1667, 0.6667, 0.2628], ["H", 0.3333, 0.0, 0.2628], ["H", 0.1667, 0.1667, 0.2628], ["H", 0.3333, 0.5, 0.2628], ["H", 0.5, 0.8333, 0.2628], ["H", 0.5, 0.3333, 0.2628], ["H", 0.6667, 0.6667, 0.2628], ["H", 0.8333, 0.0, 0.2628], ["H", 0.6667, 0.1667, 0.2628], ["H", 0.8333, 0.5, 0.2628], ["H", 0.0, 0.8333, 0.2628], ["H", 0.0, 0.3333, 0.2628], ["O", 0.1984, 0.8317, 0.6526], ["Hf", 0.881, 0.3497, 0.7832], ["O", 0.2451, 0.7122, 0.8262], ["O", 0.7613, 0.7773, 0.9071], ["O", 0.4791, 0.272, 0.6975], ["O", 0.5124, 0.9822, 0.8515], ["O", 0.4801, 0.6433, 0.9161], ["O", 0.9974, 0.5223, 0.6481], ["O", 0.5206, 0.0251, 0.761], ["O", 0.8428, 0.208, 0.8627], ["O", 0.9096, 0.7581, 0.7539], ["O", 0.9484, 0.5449, 0.8476], ["O", 0.54, 0.8383, 0.7984], ["Al", 0.6798, 0.6582, 0.9401], ["O", 0.7631, 0.4153, 0.7506], ["Hf", 0.6072, 0.6724, 0.8728], ["O", 0.1537, 0.511, 0.6955], ["O", 0.6332, 0.8077, 0.6486], ["Al", 0.8899, 0.0718, 0.737], ["O", 0.5651, 0.0843, 0.6971], ["O", 0.0705, 0.8787, 0.9037], ["Hf", 0.4762, 0.8251, 0.9334], ["O", 0.1906, 0.1226, 0.6961], ["O", 0.5071, 0.0439, 0.6469], ["Al", 0.3365, 0.9095, 0.752], ["Hf", 0.3033, 0.5591, 0.7318], ["Al", 0.6659, 0.0056, 0.7774], ["O", 0.7847, 0.9201, 0.8579], ["O", 0.8247, 0.6564, 0.6472], ["O", 0.9977, 0.5854, 0.9115], ["O", 0.0301, 0.4442, 0.7456], ["Al", 0.121, 0.1915, 0.9412], ["Al", 0.1697, 0.1645, 0.8266], ["O", 0.0414, 0.3756, 0.8097], ["Al", 0.0679, 0.6884, 0.8215], ["O", 0.2851, 0.3566, 0.7284], ["O", 0.6319, 0.6001, 0.7759], ["Hf", 0.7338, 0.7438, 0.7328], ["O", 0.7124, 0.6109, 0.848], ["Al", 0.0032, 0.0627, 0.6853], ["O", 0.3488, 0.1718, 0.9632], ["Hf", 0.6344, 0.1352, 0.8784], ["O", 0.8326, 0.1565, 0.965], ["Al", 0.8207, 0.1443, 0.9278], ["O", 0.7206, 0.3975, 0.8055], ["O", 0.4198, 0.5642, 0.6947], ["Hf", 0.2378, 0.5037, 0.823], ["Al", 0.1321, 0.7736, 0.9226], ["O", 0.1684, 0.862, 0.7687], ["Hf", 0.0179, 0.9279, 0.7862], ["O", 0.142, 0.1396, 0.8668], ["Al", 0.3483, 0.4919, 0.942], ["O", 0.656, 0.8065, 0.9617], ["O", 0.0363, 0.0357, 0.9634], ["Al", 0.6881, 0.1851, 0.6672], ["O", 0.488, 0.2844, 0.7594], ["O", 0.2559, 0.3306, 0.917], ["O", 0.3114, 0.8086, 0.9133], ["O", 0.7729, 0.9267, 0.7636], ["Al", 0.1467, 0.6431, 0.6705], ["O", 0.9639, 0.4816, 0.9644], ["O", 0.6723, 0.3414, 0.8663], ["O", 0.9945, 0.0055, 0.6493], ["Hf", 0.2682, 0.1757, 0.7451], ["Al", 0.4388, 0.8206, 0.8321], ["O", 0.3317, 0.0315, 0.7259], ["Al", 0.6415, 0.4398, 0.7749], ["O", 0.3241, 0.6656, 0.6486], ["O", 0.791, 0.1708, 0.75], ["O", 0.1903, 0.3308, 0.6502], ["O", 0.332, 0.5505, 0.7816], ["O", 0.6493, 0.0112, 0.9122], ["Al", 0.4816, 0.6562, 0.6617], ["O", 0.8156, 0.6444, 0.963], ["O", 0.3401, 0.6473, 0.9625], ["Hf", 0.8138, 0.5266, 0.6786], ["O", 0.0271, 0.8261, 0.8223], ["Al", 0.2623, 0.3363, 0.8764], ["O", 0.6848, 0.3389, 0.6481], ["O", 0.341, 0.181, 0.6476], ["O", 0.8259, 0.3065, 0.9142], ["O", 0.4523, 0.6721, 0.8463], ["Hf", 0.3392, 0.3443, 0.6806], ["Al", 0.8343, 0.4782, 0.939], ["Hf", 0.9741, 0.4307, 0.881], ["O", 0.156, 0.815, 0.9611], ["O", 0.0116, 0.6466, 0.6994], ["Al", 0.7595, 0.4827, 0.8401], ["O", 0.6909, 0.502, 0.919], ["Al", 0.5203, 0.6793, 0.7801], ["O", 0.0528, 0.0845, 0.7519], ["Hf", 0.038, 0.6622, 0.7468], ["O", 0.2851, 0.3508, 0.8333], ["O", 0.7638, 0.1326, 0.806], ["Hf", 0.368, 0.0617, 0.6796], ["Hf", 0.9497, 0.951, 0.8889], ["O", 0.9961, 0.583, 0.7885], ["O", 0.1851, 0.3473, 0.9655], ["O", 0.5036, 0.5095, 0.9628], ["Al", 0.9827, 0.364, 0.7087], ["O", 0.9852, 0.0705, 0.8155], ["O", 0.9756, 0.1964, 0.7053], ["Hf", 0.606, 0.2152, 0.7325], ["O", 0.4635, 0.436, 0.879], ["O", 0.5105, 0.1918, 0.9088], ["Al", 0.5706, 0.3712, 0.8944], ["O", 0.4967, 0.0059, 0.9625], ["O", 0.8149, 0.1584, 0.6485], ["Al", 0.498, 0.1683, 0.9478], ["O", 0.4897, 0.5004, 0.6473], ["O", 0.9662, 0.1189, 0.9152], ["O", 0.8561, 0.9282, 0.7086], ["O", 0.7124, 0.5886, 0.7063], ["O", 0.226, 0.1143, 0.7931], ["O", 0.6615, 0.32, 0.9633], ["O", 0.8049, 0.3299, 0.6964], ["Al", 0.8442, 0.081, 0.835], ["O", 0.5216, 0.7115, 0.741], ["O", 0.2629, 0.7325, 0.7374], ["O", 0.1604, 0.4402, 0.8712]]}, "definitions": "The barrier for holes is the channel's valence edge less the insulator's, and that for electrons is the insulator's conduction edge less the channel's. By our own rule, the glass's valence edge passes over one filled level for every 20 anions, which in oxides usually puts it 0.2 to 0.7 eV under the highest, and with nitrogen can put it further. Its conduction edge passes over up to as many empty levels that are spread over fewer than ten atoms.", "run_times": ["r²SCAN and HSE06 on the channel's crystal (8 atoms): 8 s on 16 vCPUs (Intel Xeon).", "melt, quench and vibrations of the glass with PET-MAD, 6 runs (108 atoms): 1,012 to 2,528 s each on 4 vCPUs (AMD EPYC, Intel Xeon).", "r²SCAN relaxation of the glass in the DFT code, 6 runs (108 atoms): 90 to 277 s each on 16 vCPUs (AMD EPYC, Intel Xeon).", "levels of the glass in the DFT code, once with HSE06 and twice with dielectric-dependent PBE0, 6 runs (108 atoms): 257 to 540 s each on 16 vCPUs (AMD EPYC, Intel Xeon).", "melt and quench of the insulator on the channel with PET-MAD, 10 runs (288 atoms): 1,234 to 1,736 s each on 16 vCPUs (AMD EPYC).", "r²SCAN relaxation of the stack in the DFT code, 10 runs (384 atoms): 197 to 408 s each on 16 vCPUs (AMD EPYC, Intel Xeon)."]}